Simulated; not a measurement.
{"formula": "Ru2Be3", "space_group": "P4/mbm", "property": "electric field gradients and quadrupole couplings", "method": {"name": "r²SCAN", "program": "dft", "known_error": "In our tests on 74 crystals, 83 quadrupole couplings of various elements lay typically 10% from the measured ones, and within 25% four times in five, though small ones can be far off."}, "notes": ["The gradients are for atoms at rest. Vzz is the tensor's principal value of largest size. A coupling is the size of eQVzz/h, for the isotope's tabulated quadrupole moment Q (Stone, IAEA, INDC(NDS)-0833, 2021). A site's number counts its element's sites in the structure's order."], "caution": "Some of these results are doubtful; see the notes after them.", "values": {"sites": {"Ru": {"Vzz_1e21_V_per_m2": -5.77, "asymmetry": 0.67, "isotope": "101Ru", "quadrupole_coupling_size_MHz": 64.2, "highest_NQR_line_MHz": 17.9}, "Be1": {"Vzz_1e21_V_per_m2": 0.02}, "Be2": {"Vzz_1e21_V_per_m2": 0.09, "asymmetry": 0.69, "Vzz_axis": "at right angles to c", "isotope": "9Be", "quadrupole_coupling_size_MHz": 0.117, "highest_NQR_line_MHz": 0.063}}}, "structure": {"cell": {"a": 5.67, "c": 3.089}, "sites": [["Ru", "4g", 0.1761, 0.6761, 0], ["Be", "2b", 0, 0, 0.5], ["Be", "4h", 0.3743, 0.8743, 0.5]], "relaxed_in": "r²SCAN", "starting_structure": "a calculated one from the Alexandria database"}, "ground_state": {"method": "r²SCAN", "program": "dft", "energy_above_hull_meV_per_atom": 0, "magnetic_order": "none"}, "notes_on_the_results": {"notes": ["At Ru, a coarser mesh of k-points may change the gradient by up to a quarter, or by 0.04 × 10²¹ V/m² where it is small.", "At Be1 the asymmetry comes out as 0.00, with Vzz along c, and 9Be's coupling and highest NQR line as 0.029 and 0.014 MHz. Only Vzz is given as a value, and it shows only that the gradient is near zero, since in a metal so small a one may be mostly the k-mesh's noise."]}, "run_times": {"this_property": ["r²SCAN single point with electric field gradients (10 atoms, 3,800 k-points): 8 s on 16 vCPUs (Intel Xeon).", "r²SCAN single point with electric field gradients (10 atoms, 1,792 k-points): 28 s on 4 vCPUs (Intel Xeon).", "Together these used 4.0 vCPU-minutes."]}}